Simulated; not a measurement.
{"formula": "Sr2CuRuO6", "space_group": "Cm", "property": "band gap and magnetic moments under pressure", "method": {"name": "r²SCAN, from cells of slightly less and more volume with the shape and atoms relaxed, at 0 K", "program": "dft", "known_error": "In our tests of r²SCAN on nine mostly stiff crystals without moments, the gap's dE/d ln V was on average 1.0 eV from the measured one and its dE/dP 7 meV per GPa, though a soft crystal's error per GPa can be many times that, and those tests say nothing of a magnet's slopes."}, "notes": ["The remaining notes are on the crystal's structure and ground state.", "r²SCAN binds monovalent Cu in oxides too weakly against divalent Cu and the metal, by about 0.1 eV for each Cu atom in our test against measurement. So it makes Cu₂O unstable against CuO and Cu, though the real one is stable.", "r²SCAN can choose the wrong magnetic order, or give one to a crystal that really has none."], "caution": "Some of these results are doubtful; see the notes after them.", "values": {"gap_slope_with_pressure_meV_per_GPa": 1.6, "gap_slope_with_log_volume_eV": -0.24, "least_direct_gap_slope_with_log_volume_eV": -0.17, "log_moment_slope_with_log_volume": -0.4, "hydrostatic_bulk_modulus_GPa": 147}, "structure": {"cell": {"a": 9.551, "b": 5.498, "c": 5.587, "beta": 125.78}, "sites": [["Sr", "2a", 0, 0, 0], ["Sr", "2a", 0.4987, 0, 0.5022], ["Cu", "2a", 0.7463, 0, 0.2571], ["Ru", "2a", 0.2442, 0, 0.7478], ["O", "2a", 0.0039, 0, 0.4482], ["O", "2a", 0.5001, 0, 0.0572], ["O", "4b", 0.2272, 0.2473, 0.9711], ["O", "4b", 0.2867, 0.2447, 0.5409]], "relaxed_in": "r²SCAN", "starting_structure": "a calculated one from the Open Quantum Materials Database"}, "ground_state": {"method": "r²SCAN", "program": "dft", "energy_above_hull_meV_per_atom": 31, "band_gap_eV": 0.33, "magnetic_order": "antiferromagnetic", "kind_of_order_is_decided_in_this_method": false}, "notes_on_the_results": {"notes": ["With 1% less and more volume (steps of 0.01 in ln V), and the shape and atoms relaxed, in the same magnetic order, the pressure changes by +1.51 and −1.42 GPa, which is a bulk modulus of 147 GPa. Each 1% of volume changes a by 0.33%, b by 0.35% and c by 0.32%, and the angles too.", "The r²SCAN gap changes by +3 meV when squeezed and by −2 meV when stretched, so dE/d ln V is −0.24 eV and dE/dP is 1.6 meV per GPa.", "The least direct gap changes by +2 meV when squeezed and by −1 meV when stretched, so its dE/d ln V is −0.17 eV and its dE/dP is 1.2 meV per GPa.", "The integral of the spin density's size, which is 0.38 μB per atom, changes by +0.39% when squeezed and by −0.41% when stretched, so d ln m/d ln V is −0.40.", "A slope of under 1 eV in the volume is within the method's error, so even its sign is unsure.", "The remaining notes are on the crystal's structure and ground state.", "The crystal's relaxation began in space group R-3 with 10 atoms in the primitive cell, and didn't keep that symmetry.", "The magnetic order is undecided, since the states that were compared may fill their orbitals differently.", "Against the structure on which the magnetic orders were first compared, the lowest one's relaxation strains the crystal by up to 1.1% and shifts atoms by up to 0.21 Å.", "Without a U, the gap in r²SCAN of a compound with moments on an open d shell can be several times too narrow.", "The ground state leaves out spin–orbit coupling, which is strong on Ru, and can change or remove the moments, and with them the order and any gap."]}, "run_times": {"this_property": ["r²SCAN relaxation in a fixed cell, 11 runs (20 atoms, 168 k-points, spin-polarised): from 42 s (1 step) to 2.1 min (8 steps) on 16 vCPUs (AMD EPYC), summing to 17 min.", "r²SCAN single point with band energies, 3 runs (20 atoms, 168 k-points, bands at 54 k-points, spin-polarised): 48 to 69 s each on 16 vCPUs (AMD EPYC), summing to 2.9 min.", "Together these used 5.2 vCPU-hours."]}}